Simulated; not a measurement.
{"formula": "KPu2SnCl8", "space_group": "P2/m", "property": "electric field gradients and quadrupole couplings", "method": {"name": "r²SCAN+U (U = 1 eV on Pu)", "program": "dft", "known_error": "In our tests on 74 crystals, none a known magnet or with a U, 83 quadrupole couplings lay typically 10% from the measured ones, but small ones can be far off, and in four salts with nearly degenerate d orbitals Fe's Mössbauer splittings were mostly 1.6 to 3 times too large."}, "notes": ["The gradients are for atoms at rest. Vzz is the tensor's principal value of largest size. A coupling is the size of eQVzz/h, for the isotope's tabulated quadrupole moment Q (Stone, IAEA, INDC(NDS)-0833, 2021). A site's number counts its element's sites in the structure's order.", "Spin–orbit coupling is left out, which can move the gradients at and beside Pu and Sn. In our tests it moved some heavy elements' by next to nothing, and Bi's in Bi₂Se₃ by over half.", "The gradients are those of the magnetic state, whose order, uneven filling of the orbitals or slight distortion can give a site a gradient or an asymmetry that the structure's symmetry forbids. Where it makes a site's atoms differ, the largest is given. An NQR line leaves out the hyperfine field of that order, which would split it.", "The remaining notes are on the crystal's structure and ground state.", "The ground state's moments on plutonium are the spins alone, without the orbital moments that spin–orbit coupling brings. The real moments on plutonium, and their order, may be quite different, and in many such metals they vanish.", "r²SCAN+U can choose the wrong magnetic order, or give one to a crystal that really has none."], "caution": "Some of these results are doubtful; see the notes after them.", "values": {"sites": {"K": {"Vzz_1e21_V_per_m2": -0.61, "asymmetry": 0.85, "isotope": "39K", "quadrupole_coupling_size_MHz": 0.895, "highest_NQR_line_MHz": 0.499}, "Pu": {"Vzz_1e21_V_per_m2": null}, "Sn": {"Vzz_1e21_V_per_m2": 6.19, "asymmetry": 0.01}, "Cl1": {"Vzz_1e21_V_per_m2": -3.41, "asymmetry": 0.68, "Vzz_axis": "at 86° to its shortest bond (to Pu)", "isotope": "35Cl", "quadrupole_coupling_size_MHz": 6.74, "highest_NQR_line_MHz": 3.62}, "Cl2": {"Vzz_1e21_V_per_m2": -6.34, "asymmetry": 0.8, "Vzz_axis": "at 83° to its shortest bond (to Pu)", "isotope": "35Cl", "quadrupole_coupling_size_MHz": 12.5, "highest_NQR_line_MHz": 6.91}, "Cl3": {"Vzz_1e21_V_per_m2": 6.82, "asymmetry": 0.43, "Vzz_axis": "at 32° to its shortest bond (to Pu)", "isotope": "35Cl", "quadrupole_coupling_size_MHz": 13.5, "highest_NQR_line_MHz": 6.94}}}, "structure": {"cell": {"a": 6.602, "b": 8.79, "c": 6.664, "beta": 91.2}, "sites": [["K", "1a", 0, 0, 0], ["Pu", "2l", 0.5, 0.2504, 0.5], ["Sn", "1b", 0, 0.5, 0], ["Cl", "2m", 0.2738, 0, 0.633], ["Cl", "2n", 0.2672, 0.5, 0.6521], ["Cl", "4o", 0.2506, 0.2682, 0.1592]], "relaxed_in": "r²SCAN+U (U = 1 eV on Pu)", "starting_structure": "a calculated one from the Alexandria database"}, "ground_state": {"method": "r²SCAN+U", "program": "dft", "energy_above_hull_meV_per_atom": 133, "magnetic_order": "ferromagnetic", "kind_of_order_is_decided_in_this_method": false}, "notes_on_the_results": {"notes": ["In 10²¹ V/m², Vzz comes out as −16.4 (asymmetry 0.79) at Pu. That isn't given as a value, since the f shell may be partly filled, and this calculation can't be relied on for which of its orbitals are filled.", "By Löwdin's projections, Cl1's p orbital along the axis of Vzz holds 1.86 electrons, and the two across it 1.80 each on average; Cl2's p orbital along the axis of Vzz holds 1.88 electrons, and the two across it 1.77 each on average; Cl3's p orbital along the axis of Vzz holds 1.73 electrons, and the two across it 1.88 each on average. These counts move charge from anions to cations, so they compare only between sites with like neighbours, and to about 0.03 electron. In our tests an imbalance of under 0.2 electron followed the gradient poorly.", "At K and Sn, a coarser mesh of k-points may change the gradient by up to a quarter, or by 0.04 × 10²¹ V/m² where it is small.", "Where the asymmetry is near 1, Vzz's sign and axis say little.", "The remaining notes are on the crystal's structure and ground state.", "The magnetic order is undecided, since the lowest states are too close to rank with confidence.", "The electrons with a U may settle in several states, and this is the lowest that a search found in this cell.", "The ground state's Fermi level lies about 0.1 eV above a gap of about 0.9 eV, with 1 electron between them for every 12 atoms, and about 0.2 eV below a gap of about 0.5 eV, with 1 hole between them for every 12 atoms.", "The crystal comes out as a metal with its U, which suits insulators: a U favours moments, and an order of charges or orbitals that would open a gap can be missed."]}, "run_times": {"this_property": ["r²SCAN+U single point with electric field gradients, 2 runs (12 atoms, spin-polarised): 2.1 min (240 k-points) and 3.1 min (480 k-points) on 16 vCPUs (Intel Xeon).", "r²SCAN+U single point (12 atoms, 256 k-points, spin-polarised): 60 s on 16 vCPUs (AMD EPYC).", "Together these used 99 vCPU-minutes."]}}